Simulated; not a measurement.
{"formula": "CaLaAu", "space_group": "I4mm", "property": "a calculation that gave no result", "of": {"calculation": "the spins' linear response", "settings": {"transition": "Curie", "functional": "r2SCAN"}}, "method": {"name": "the spins' linear response, for the crystal as relaxed in r²SCAN", "program": "dft"}, "caution": "The crystal's structure or ground state is in some doubt; see the notes after the results.", "structure": {"cell": {"a": 3.712, "c": 13.527}, "sites": [["Ca", "2a", 0, 0, 0], ["La", "2a", 0, 0, 0.2622], ["Au", "2a", 0, 0, 0.6317]], "relaxed_in": "r²SCAN", "starting_structure": "a calculated one from the Alexandria database"}, "ground_state": {"method": "r²SCAN", "program": "dft", "energy_above_hull_meV_per_atom": 90, "magnetic_order": "ferromagnetic", "kind_of_order_is_decided_in_this_method": false}, "notes_on_the_results": {"notes": ["The calculation in r²SCAN gave no ordering temperature. The response couldn't be completed, as happens where a moment dies on the finer mesh or the state is unstable, so there are no values.", "The remaining notes are on the crystal's structure and ground state.", "Another structure of this formula, one built by analogy with a form of LaMgAu, in space group P-62m, lies 18 meV per atom below the crystal.", "The magnetic order is undecided, since the lowest states are too close to rank with confidence. DFT often gives a metal weak moments that the real one lacks, so this one's may not be real."]}, "run_times": {"this_calculation": ["r²SCAN single point (3 atoms, 144 k-points, spin-polarised, light settings): 10 s on 4 vCPUs (Intel Xeon).", "r²SCAN single point with exchange couplings, stopped by an error (3 atoms, 1,125 k-points, spin-polarised): 1.8 min on 16 vCPUs (Intel Xeon).", "Together these used 29 vCPU-minutes."]}}